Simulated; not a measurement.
{"step": "IrH(PF3)2* → IrH(PF3)* + PF3*", "face": "IrSi(011)", "about": "Part of a network of reactions for the thermal atomic layer deposition of IrSi on itself. The slab was cut from the crystal at rev-vdW-DF2's lattice (a = 5.556, b = 3.295, c = 6.265 Å), and is 7.4 Å thick, with its lowest 50% of atoms held and Si outermost. In rev-vdW-DF2 it had the lowest surface energy, by only 1 to 3%, of 38 endings of 9 low-index faces that aren't polar, each in its smallest cell, at chemical potentials midway between those of the film's equilibria with its two neighbouring solids. In rev-vdW-DF2's tests of this slab with Cl, CO and an adatom, a finer k-mesh than the energies' moved an energy of adsorption by up to 0.03 eV (1.6%), and more held layers by 0.07 eV (4.1%), where the percentages are of those energies' mean size.", "method": "Plane-wave PAW DFT in our DFT code. rev-vdW-DF2 made the structures and vibrations, from starts that learned potentials proposed, and r²SCAN+rVV10, optB88-vdW and RPBE are single points on those structures. optB88-vdW is close kin to rev-vdW-DF2, so their agreement shows little, and RPBE has no dispersion, so it binds large fragments too weakly. A star marks what is adsorbed. Each fragment is alone in its cell on a clean face, where a film that grows is crowded and rough. Energies are electronic, with no zero-point energy unless they say so. The slab is Ir48Si48, with its lowest 48 atoms held, in a cell of 1.57 nm² by 25 Å, with a dipole correction. Its k-mesh is 2×2 shifted for structures and 2×2 shifted for energies, which are extrapolated from a Gaussian smearing of 0.2 eV. Each energy had a search for lower electronic states. rev-vdW-DF2's also tested for a magnet, and the other methods have spin only where it found one. Wavenumbers are with the slab held still, so by the reduced mass the stretch of a bond to one of its atoms is too low, by up to about half where that atom is much the lighter. Reactants and products are each at their lowest found, and apart, from runs that aren't among those timed here. Atoms count as bonded within 1.22 times the sum of their covalent radii plus 0.1 Å, and hollows of different stacking aren't told apart.", "search": "The learned potential PET-MAD began 18 scans and 40 guesses with the bonds half made, and refined the lowest, which it also tried at 24 other places. Another learned potential climbed from 32 copies of the lowest tops. DFT tried 4 of the lowest paths, and a lower one may exist. Moves between sites and conformers are taken to be faster than the step. One calculator jumped between all these structures, which is the likely cause of any warning on its trajectory's energy.", "known_errors": ["Against 15 barriers of small molecules on Ru, Rh, Ir and NiAl, derived from measurements (three are those of functionals that match molecular beams, one of them RPBE), the mean absolute error was 0.41 eV (46% of the mean size) in rev-vdW-DF2, 0.50 (55%) in r²SCAN+rVV10, 0.35 (39%) in optB88-vdW and 0.16 (18%) in RPBE. On average rev-vdW-DF2 put the 7 from the gas 0.56 eV (77%) too low, the 5 splittings on the surface 0.29 eV (31%) too low and the 3 recombinations 0.28 eV (22%) too high. In rev-vdW-DF2, 29 differences between them of over 0.2 eV (0.87 on average) were 58% off, and 86% had the right sign. So rev-vdW-DF2 missed our pass mark (0.2 eV and 25%, with differences under 50% off and 85% right in sign). RPBE met it. Trends between faces are barely tested. No measured case had a halogen, a precursor or a large ligand, or was on Mo or a silicide.", "In all 26 whole reactions that were checked against tabulated enthalpies (of metal halides, carbonyls and RuO₄), all four methods put the way from the gaseous precursor to the film too far uphill, by a mean 1.6 to 1.9 eV a molecule (47% to 57% of the mean size). Their spread doesn't show this error, and how it's shared among the steps is unknown.", "A random 162 steps were searched again on PET-MAD alone, about three times as hard and from another seed. In rev-vdW-DF2 its top was over 0.1 eV lower (about 14% of a typical barrier) in 24, and that much higher in 11. Only 10 of the lower ones were converged saddles that lead to the products, and those were at most 0.5 eV lower.", "As a test of the program alone, VASP made r²SCAN+rVV10 single points on the same structures for 1099 steps of smaller fragments without spin. Its barriers differed from our DFT code's by a mean 0.004 eV (0.6% of their mean size), and by at most 0.03."], "outcome": "The top is a saddle that was converged on DFT's forces, with a negative curvature along its mode. DFT relaxations from its two sides gave the structures before and after it. Those could stop at 0.05 eV/Å, so either may be a shelf and no true minimum.", "top_above_the_reactants_eV": {"rev-vdW-DF2": 1.28, "r²SCAN+rVV10": 1.74, "optB88-vdW": 1.14, "RPBE": 1.43, "range": "0.60 eV, 43% of their mean size (0.60 eV without RPBE)"}, "reaction_energy_eV": {"rev-vdW-DF2": 0.04, "r²SCAN+rVV10": 0.22, "optB88-vdW": 0.02, "RPBE": 0.27, "range": "0.25 eV, 182% of their mean size (0.20 eV without RPBE)", "signs": "too near zero to tell"}, "rates": {"about": "By transition-state theory, at kT/h over the highest in free energy of the top and the two sides, with no tunnelling, diffusion or count of equivalent paths. Where two fragments meet, a constant is per site, and is to be multiplied by both coverages. The adsorbate's atoms vibrate harmonically on a rigid slab, with imaginary modes and those under 50 cm⁻¹ raised to that, which understates the entropy of what is loosely bound.", "°C": [200, 300, 400], "forward": {"rev-vdW-DF2_zero_point_change_to_the_top_eV": -0.03, "rev-vdW-DF2_prefactor_over_the_top_at_300_°C_per_s": "3.2e+13", "log10_rate_constant_per_s": {"rev-vdW-DF2": [0.2, 2.5, 4.2], "r²SCAN+rVV10": [-4.7, -1.5, 0.8], "optB88-vdW": [1.6, 3.8, 5.3], "RPBE": [-1.5, 1.2, 3.1], "range": [6.3, 5.3, 4.5], "range_without_RPBE": [6.3, 5.3, 4.5]}}, "backward": {"rev-vdW-DF2_zero_point_change_to_the_top_eV": -0.03, "rev-vdW-DF2_prefactor_over_the_top_at_300_°C_per_s": "2.5e+13", "log10_rate_constant_per_s": {"rev-vdW-DF2": [0.5, 2.8, 4.4], "r²SCAN+rVV10": [-2.4, 0.4, 2.3], "optB88-vdW": [1.8, 3.8, 5.3], "RPBE": [1.4, 3.5, 5.0], "range": [4.2, 3.4, 3.0], "range_without_RPBE": [4.2, 3.4, 3.0]}}}, "in_rev-vdW-DF2": {"apart": {"IrH(PF3)2*": "Ir to 2 Ir and 2 Si; H to 1 Si", "IrH(PF3)*": "Ir to 4 Ir and 2 Si", "PF3*": "P to 1 Ir"}, "along_the_path": {"before": {"eV_against_the_top_on_the_structures_mesh": -0.98, "parting_Ir1–P7_Å": 2.21, "bonded": "Ir to 4 Ir and 2 Si"}, "top": {"eV_against_the_top_on_the_structures_mesh": 0.0, "parting_Ir1–P7_Å": 3.12, "bonded": "Ir to 4 Ir and 2 Si"}, "after": {"eV_against_the_top_on_the_structures_mesh": -0.49, "parting_Ir1–P7_Å": 4.5, "bonded": "Ir to 4 Ir and 2 Si; P to 1 Si"}}, "at_the_top": {"bonds_to_the_slab_Å": {"Ir1–Si(s)": [2.27, 2.64], "Ir1–Ir(s)": [2.76, 2.85, 2.98, 3.0]}, "own_bonds_Å": {"Ir1–P3": 2.17, "F2–P3": 1.58, "P3–F4": 1.57, "P3–F5": 1.57, "F6–P7": 1.6, "P7–F8": 1.61, "P7–F9": 1.59, "Ir1–H10": 1.61}, "bader_charge_e": -0.64, "bader_charges_e": {"Ir1": -0.56, "F2": -0.8, "P3": 2.47, "F4": -0.79, "F5": -0.81, "F6": -0.79, "P7": 2.33, "F8": -0.79, "F9": -0.8}, "work_function_eV": {"clean": 4.95, "with_it": 5.32}, "d_band_centre_of_the_bonded_atoms_when_clean_eV": -2.11, "largest_move_of_a_slab_atom_Å": 0.27, "wavenumbers_cm-1": "73i 16 32 39 42 47 56 78 82 99 105 137 216 218 257 313 326 351 366 441 505 540 629 745 778 783 820 831 843 2089", "structure_Å": "Ir1 0.00 0.00 1.04; F2 2.29 0.46 3.31; P3 1.03 1.10 2.61; F4 0.21 1.43 3.91; F5 1.61 2.54 2.37; F6 0.15 -1.85 4.32; P7 0.37 -2.49 2.87; F8 1.05 -3.86 3.37; F9 -1.10 -3.09 2.69; H10 -1.07 -0.48 2.14; Si(s) 0.15 -0.10 -1.60; Ir(s) 0.83 -2.28 -0.71; Ir(s) 0.30 2.24 -0.91; Ir(s) 2.37 0.32 -0.50; Ir(s) -1.78 -1.28 -0.63; Si(s) -1.76 1.17 0.19"}}, "run_times": ["a search for a fragment's poses with the learned potential PET-MAD (106 atoms): 1,420 s on 16 vCPUs (Intel Xeon).", "a search for a step's saddles with the learned potential PET-MAD (106 atoms): 1,039 s on 16 vCPUs (AMD EPYC).", "rev-vdW-DF2 search for a saddle and its ends in our DFT code, with the learned potential PET-MAD choosing the steps, 2 runs (106 atoms): 937 to 1,527 s each on 16 vCPUs (AMD EPYC).", "rev-vdW-DF2 relaxation of a slab in our DFT code (96 atoms): 55 s on 16 vCPUs (AMD EPYC).", "rev-vdW-DF2 single point on a slab in our DFT code, with a search for lower electronic states, 3 runs (96 to 106 atoms): 29 to 430 s each on 16 vCPUs (AMD EPYC, Intel Xeon).", "r²SCAN+rVV10 single point on a slab in our DFT code, with a search for lower electronic states, 2 runs (96 to 106 atoms): 116 to 443 s each on 16 vCPUs (AMD EPYC, Intel Xeon).", "optB88-vdW single point on a slab in our DFT code, with a search for lower electronic states, 2 runs (96 to 106 atoms): 31 to 48 s each on 16 vCPUs (AMD EPYC).", "RPBE single point on a slab in our DFT code, with a search for lower electronic states, 2 runs (96 to 106 atoms): 21 to 119 s each on 16 vCPUs (AMD EPYC, Intel Xeon).", "searches for saddles and their ends with a learned potential, and not DFT (106 atoms): 34 s on one shared H100.", "rev-vdW-DF2 force constants of an adsorbate by finite differences in our DFT code, 2 runs (106 atoms): 636 to 738 s each on 16 vCPUs (AMD EPYC)."]}